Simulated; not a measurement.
{"formula": "Rh2CuSn", "space_group": "Fm-3m", "property": "dilute substitutional solute", "of": {"solute": "Si"}, "method": {"name": "r²SCAN supercell, relaxed in a fixed cell and corrected for its strain", "program": "dft", "known_error": "In pure non-magnetic metals, plain r²SCAN missed 22 measured heats of solution by 0.13 eV on average and up to 0.5, 32 changes of volume by 0.6 Å³ and up to 3.8, with transition metals' the worst, and 18 bindings with a vacancy by 0.07 eV and up to 0.2, and all three heats at saturation were 0.3 to 0.7 eV too high; no compound was checked."}, "notes": ["One atom of Si took the place of one of Sn or Cu or Rh in a supercell of 64 atoms that repeats every 10.7 Å, and the atoms were relaxed in the fixed cell. Each of three unlike sites was calculated.", "The values leave out spin–orbit coupling."], "caution": "Some of these results are doubtful; see the notes after them.", "structure": {"cell": {"a": 6.154}, "sites": [["Rh", "8c", 0.25, 0.25, 0.25], ["Cu", "4a", 0, 0, 0], ["Sn", "4b", 0.5, 0.5, 0.5]], "relaxed_in": "r²SCAN", "starting_structure": "a measured one from the Crystallography Open Database"}, "values": {"replaces": "Sn", "heat_of_solution_from_its_element_eV": -2.21, "chemical_potential_of_the_replaced_atom_for_that_heat_from_its_element_eV": -1.47, "heat_of_solution_at_saturation_eV": 0.09, "change_of_volume_Å3_per_solute_atom": -8.2}, "ground_state": {"method": "r²SCAN", "program": "dft", "energy_above_hull_meV_per_atom": 0, "magnetic_order": "none"}, "notes_on_the_results": {"notes": ["Its heat of solution on Sn is −2.21 eV, counted from Si (space group Fd-3m), so dissolving it gives off heat. That is for the growth of the host that favours the solute most, with a chemical potential, counted from the element at 0 K, of −1.47 eV for Sn, in equilibrium with elemental Cu and elemental Rh. The heat would be −1.60 eV on Cu and 1.40 eV on Rh, in the growth that favours each. So those differences needn't be site preferences. The Si prefers the site of Sn to that of Cu by 0.96 eV where the host is grown poorest in Sn, the site of Sn to that of Cu by 0.26 eV where it is poorest in Cu, and the site of Cu to that of Sn by 0.03 eV where it is poorest in Rh. At saturation the heat on Sn is 0.09 eV, with chemical potentials, counted from the elements at 0 K, of −1.69 eV for Si and −0.86 eV for Sn, in equilibrium with solid Rh₂CuSi from the Materials Project. The higher the heat at saturation, the less dissolves.", "With the Si on Sn, relaxing moves the nearest atoms: 8 Rh by 0.14 Å inwards; 6 Cu by 0.03 Å outwards. The Si stays on the site, and as nearest neighbours has 8 Rh at 2.52 Å and 6 Cu at 3.11 Å. By the cell's stress and the host's bulk modulus, each atom of Si would shrink the crystal by 8.2 Å³, or 56% of a mean atom's volume. For the fixed cell's strain, 0.03 eV has been taken off its energy there. This state has no moments, and no run started with one on the solute.", "On Cu the Si would change the volume by +1.1 Å³, and has 8 Rh at 2.54 Å and 6 Sn at 3.17 Å. On Rh it would change the volume by +4.3 Å³, ends 0.55 Å off the site, and has 4 Cu at 2.54 to 2.86 Å, 3 Rh at 2.59 Å and 4 Sn at 2.62 to 2.93 Å.", "No site between the atoms was calculated. Each cell was relaxed again after the Si had been pushed 0.3 Å off its place, so that no symmetry could hold it. That lowered the cell's energy by 0.12 eV for the lone Si on Rh, and the results above are for that form. A lower form may still have been missed. Zero-point motion and the entropy of vibrations are left out."]}, "run_times": {"this_property": ["Choice of a supercell: 2 s on 16 vCPUs (AMD EPYC).", "r²SCAN single point, 3 runs (4 atoms, 3,456 k-points): 8 to 9 s each on 4 vCPUs, summing to 25 s.", "r²SCAN single point, 8 runs (64 atoms): from 23 s (3×3×3 k-mesh, spin-polarised) to 8.2 min (6×6×6 k-mesh) on 16 vCPUs (AMD EPYC), summing to 16 min.", "r²SCAN relaxation in a fixed cell, 10 runs (64 atoms, 3×3×3 k-mesh): from 21 s (5 steps) to 3.2 min (6 steps) on 16 vCPUs (AMD EPYC), summing to 11 min.", "Together these used 7.4 vCPU-hours.", "Its runs, timed or not, include those on the perfect crystal, but not any shared ones behind its elements' energies and its competing phases."]}}